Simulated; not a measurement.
{"series": "Knocking Al, kicked with any ligands of its own, off a rearranged form of amorphous Al₂O₃ with OH, along the normal, after a modification (added HCl)", "what_changes": "the coverage, and with it the site", "about": "These values are gathered from the members' own records, and the series may have further members that aren't given here. A pair of members is compared in the methods that have both. The methods disagree on it if two put it in opposite orders, each by more than any stated margin, and it's otherwise too close to tell if one is within that margin. Signs are counted likewise. A percentage is null where the mean size is within the margin. Agreement between methods doesn't show that they're right.", "quantities": [{"quantity": "the least kick that takes it off, in eV", "methods_and_checks": ["Molecular dynamics in r²SCAN in VASP, on few k-points, with each threshold found to within 3%. Where surfaces are compared, each has one site, chosen for its few bonds to the host, and beside a foreign atom if any is. It needn't be the easiest site. A group's atoms all get the same velocity, and the threshold for a recoil of just one of them could be quite different. A sample was searched again in other functionals. Three thresholds in r²SCAN were checked against electron-beam damage. A threshold's largest part is the energy to free an atom, which was checked by 24 elements' cohesive energies, without zero-point or spin–orbit terms. In r²SCAN those are a mean of 0.36 eV (6%) off, and the differences between elements 0.51 eV (25%), of which 94% have the right sign. The three thresholds meet the marks that were set beforehand, and those differences miss theirs, of 20%. Neither check has a surface of this sort, so it's unchecked."], "members": [{"member": "none: Al(OH) from atom 80, with 3 bonds to O", "note": "Al(OH)₂ leaves. Its own record lists doubts.", "r²SCAN": 16.7}, {"member": "1 in the cell, or 0.9 per nm²: AlCl from atom 71, with 4 bonds to O", "note": "A weaker kick tears the group apart, so this doesn't show how strongly its leading atom is held. Its own record lists doubts.", "r²SCAN": 20.0}, {"member": "4 in the cell, or 3.6 per nm²: AlCl(OH₂) from atom 84, with 3 bonds to O", "note": "AlCl(OH)₂ leaves. Its own record lists doubts.", "r²SCAN": 10.2}, {"member": "6 in the cell, or 5.4 per nm²: AlCl₃ from atom 84, with 1 bond to O", "note": "Its own record lists doubts.", "r²SCAN": 5.14}]}, {"quantity": "the frozen removal energy, in eV", "methods_and_checks": ["In VASP, on few k-points. The energy to take the kicked atoms far away with every atom frozen, theirs and the slab's, as single points on the r²SCAN structure. The slab and the free atoms are each neutral, and each the lowest that a few starting spins led to. The other methods start from r²SCAN's electronic states, and only rVV10 has long-range dispersion. Nothing relaxes, so it's more than a desorption energy. It can't be measured."], "members": [{"member": "none: Al(OH) from atom 80, with 3 bonds to O", "note": "Its own record lists doubts.", "r²SCAN": 12.03, "r²SCAN+rVV10": 12.23, "PBEsol": 11.48, "RPBE": 10.05, "HSE06": 12.07}, {"member": "1 in the cell, or 0.9 per nm²: AlCl from atom 71, with 4 bonds to O", "note": "Its own record lists doubts.", "r²SCAN": 12.46, "r²SCAN+rVV10": 12.71, "PBEsol": 11.82, "RPBE": 10.55, "HSE06": 12.53}, {"member": "4 in the cell, or 3.6 per nm²: AlCl(OH₂) from atom 84, with 3 bonds to O", "note": "Its own record lists doubts.", "r²SCAN": 12.11, "r²SCAN+rVV10": 12.46, "PBEsol": 11.52, "RPBE": 10.0, "HSE06": 12.06}, {"member": "6 in the cell, or 5.4 per nm²: AlCl₃ from atom 84, with 1 bond to O", "note": "Its own record lists doubts.", "r²SCAN": 4.45, "r²SCAN+rVV10": 4.88, "PBEsol": 4.19, "RPBE": 3.1, "HSE06": 4.08}], "agreement": {"margin": 0.1, "all methods": {"on_each_member's_sign": {"agree": 4, "disagree": 0}, "on_each_pair's_order": {"agree": 5, "disagree": 0, "too_close_to_tell": 1}}, "r²SCAN+rVV10 against r²SCAN": {"on_each_member's_sign": {"agree": 4, "disagree": 0}, "on_each_pair's_order": {"agree": 5, "disagree": 0, "too_close_to_tell": 1}, "mean_difference": 0.308, "mean_absolute_difference_as_percent_of_the_mean_size": 3.0, "mean_absolute_difference_in_changes_between_members_as_percent_of_their_mean_size": 3.3}, "PBEsol against r²SCAN": {"on_each_member's_sign": {"agree": 4, "disagree": 0}, "on_each_pair's_order": {"agree": 5, "disagree": 0, "too_close_to_tell": 1}, "mean_difference": -0.51, "mean_absolute_difference_as_percent_of_the_mean_size": 5.0, "mean_absolute_difference_in_changes_between_members_as_percent_of_their_mean_size": 4.9}, "RPBE against r²SCAN": {"on_each_member's_sign": {"agree": 4, "disagree": 0}, "on_each_pair's_order": {"agree": 5, "disagree": 0, "too_close_to_tell": 1}, "mean_difference": -1.84, "mean_absolute_difference_as_percent_of_the_mean_size": 17.9, "mean_absolute_difference_in_changes_between_members_as_percent_of_their_mean_size": 9.7}, "HSE06 against r²SCAN": {"on_each_member's_sign": {"agree": 4, "disagree": 0}, "on_each_pair's_order": {"agree": 5, "disagree": 0, "too_close_to_tell": 1}, "mean_difference": -0.0775, "mean_absolute_difference_as_percent_of_the_mean_size": 1.3, "mean_absolute_difference_in_changes_between_members_as_percent_of_their_mean_size": 5.8}}}]}